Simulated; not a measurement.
{"formula": "InGa7Sb8", "space_group": "F-43m", "property": "a calculation that gave no result", "of": {"calculation": "a search for hops in a learned potential", "settings": {"ion": "Sb", "by": "interstitial"}}, "method": {"name": "a search for hops in a learned potential, for the crystal as relaxed in r²SCAN+rVV10", "program": "UPET 0.3.1, and the DFT code"}, "notes": ["The remaining notes are on the crystal's structure and ground state.", "With spin–orbit coupling a gap in r²SCAN+rVV10 is usually too narrow, so it needn't be nearer the real one than the gap without."], "caution": "The crystal's structure or ground state is in some doubt; see the notes after the results.", "structure": {"cell": {"a": 12.317}, "sites": [["In", "4a", 0, 0, 0], ["Ga", "4b", 0.5, 0.5, 0.5], ["Ga", "24g", 0.0002, 0.25, 0.25], ["Sb", "16e", 0.375, 0.375, 0.375], ["Sb", "16e", 0.8707, 0.8707, 0.8707]], "relaxed_in": "r²SCAN+rVV10", "starting_structure": "an ordered model of a disordered alloy, made by putting other elements into a structure from the Materials Project or the Crystallography Open Database and relaxing it with the learned potential PET-OMat"}, "ground_state": {"method": "r²SCAN+rVV10", "program": "dft", "energy_above_hull_meV_per_atom": 10, "magnetic_order": "none"}, "notes_on_the_results": {"notes": ["No barrier is given for interstitial Sb, since the search in the learned potential failed to reach the saddle of a hop that may decide the barrier, and a second search, in PET-OMat, gave no sound path either. So DFT had no sound path to calculate. The search ran in the learned potential PET-MAD, in a supercell of 64 atoms that repeats every 12.3 Å, with the crystal's lattice held. The interstitial and its saddles were then relaxed again in a cell of 256 atoms (21.3 Å), whose energies are given. The potential has no notion of charge. The interstitial can rest in several forms. Form A is a pair of Sb atoms 2.76 Å apart that share one Sb1 site. Form B, which is 0.10 eV higher, is a pair of Sb atoms 2.76 Å apart that share one Sb1 site. Form C, which is 0.13 eV higher, is a pair of Sb atoms 2.76 Å apart that share one Sb2 site. Form D, which is 0.10 eV higher, is at (0.10, 0.69, 0.69), with 1 Ga at 2.50 Å and 2 Sb at 2.79 Å (1 atom of Ga has moved 1.1 Å). Energies are counted from the interstitial's lowest form. The interstitial's lowest hops are one from form A to form D, in which 2 atoms move together, by 2.04 and 1.52 Å, with its saddle at 0.36 eV; one from form D to form B, in which 2 atoms move together, by 1.66 and 1.52 Å, at 0.39 eV; one from form A to form A, of 2.31 Å along ⟨110⟩, at 0.43 eV; one from form B to form B, of 2.30 Å along ⟨110⟩, at 0.48 eV; one from form B to form B, in which 3 atoms move together, by 1.58, 1.52 and 1.52 Å, at 0.53 eV. Of 39 candidate hops, 25 were followed to a saddle, and 8 of those proved to be several hops in a row. As the potential relaxes them, without DFT, the hops that it followed to a saddle cross the crystal in all three directions at 0.55 eV, which is at best an upper limit. That figure doesn't count as a value. Halfway along, and roughly relaxed by the potential in the smaller cell, 2 hops whose saddles weren't reached lie at 0.33 eV and 0.43 eV. The search broke down there, so that is no result. Their bands had their highest images at 9.42 eV and 11.50 eV when given up, which is no result either. The search was then repeated with PET-OMat as the potential. As the potential relaxes them, without DFT, the hops that it followed to a saddle cross the crystal in all three directions at 0.62 eV, which fails a check and may be far off. That figure doesn't count as a value. Every barrier, place, length and energy here, but the perfect crystal's, comes from structures that the learned potential relaxed and DFT didn't. Fixed settings of the search for hops, unless a run says otherwise: BFGS relaxes the defect's forms to 0.015 eV/Å or for 150 steps, whichever comes first. Each hop is first relaxed halfway along, in up to 5 of the roomiest ways past the atoms in between. Only hops that may bear on a barrier, and a few more, get a band, by one of those ways. Another way gets one only if its middle lies below that band's top, so a lower way can be missed. A band starts with 5 to 9 images between its ends, and has springs of 1 eV/Å² and the improved tangent. FIRE moves it to 0.3 eV/Å or for 25 steps, and then, with its top image climbing and looser limits for the others, to 0.04 eV/Å or for 80 steps. A band that passes a resting place is split there. A top image that hasn't settled is then moved on its own, by BFGS. A hop is given up if its ends relax to other places, if over 0.12 eV/Å is left on its top image, or if an atom jumps over 2.2 Å between images. In a larger cell BFGS relaxes each form and saddle to 0.01 eV/Å or for 110 steps, with a saddle kept from moving along its band. Any band still running 120 minutes into the search is stopped, and so is any relaxation at 180 minutes. Within one search, any second potential only recalculates the energies, with no atom moved, and its figures aren't given here.", "The remaining notes are on the crystal's structure and ground state.", "In r²SCAN+rVV10, a gap as narrow as this crystal's is often half the real one, or less."]}, "run_times": {"this_calculation": ["The learned potential PET-MAD, relaxations and nudged elastic bands for an interstitial's hops, then single points of the smaller cell in PET-OMat (65 atoms, at least 25 paths, minima and saddles relaxed again with 257 atoms): 49 min on 16 vCPUs (Intel Xeon).", "The learned potential PET-OMat, relaxations and nudged elastic bands for an interstitial's hops, then single points of the smaller cell in PET-MAD (65 atoms, at least 27 paths, minima and saddles relaxed again with 257 atoms): 39 min on 16 vCPUs (AMD EPYC).", "Together these used 24 vCPU-hours."]}}